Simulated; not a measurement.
{"fragment": "SiF3", "formula": "SiF3", "face": "δ-Ni₂Si(100)", "about": "Part of a network of reactions for the thermal atomic layer deposition of Ni2Si on itself. The slab was cut from the crystal at rev-vdW-DF2's lattice (a = 5.016, b = 3.715, c = 7.040 Å), and is 6.9 Å thick, with its lowest 44% of atoms held and Ni outermost. In rev-vdW-DF2 it had the lowest surface energy, by only 1 to 3%, of 57 endings of 9 low-index faces that aren't polar, each in its smallest cell, at chemical potentials midway between those of the film's equilibria with its two neighbouring solids. In rev-vdW-DF2's tests of this slab with Cl, CO and an adatom, a finer k-mesh than the energies' moved an energy of adsorption by up to 0.007 eV (0.5%), a wider cell (where the site was the same) by 0.009 eV (0.7%), and more held layers by 0.07 eV (5.0%), where the percentages are of those energies' mean size. The film is taken to be this form of the crystal, though it may grow in another, or be amorphous.", "method": "Plane-wave PAW DFT. rev-vdW-DF2 made the structures and vibrations, from starts that learned potentials proposed, and r²SCAN+rVV10, optB88-vdW and RPBE are single points on those structures. optB88-vdW is close kin to rev-vdW-DF2, so their agreement shows little, and RPBE has no dispersion, so it binds large fragments too weakly. A star marks what is adsorbed. Each fragment is alone in its cell on a clean face, where a film that grows is crowded and rough. Energies are electronic, with no zero-point energy unless they say so. The slab is Ni48Si24, with its lowest 32 atoms held, in a cell of 1.05 nm² by 22.5 Å, with a dipole correction. Its k-mesh is 2×2 shifted for structures and 3×3 for energies, which are extrapolated from a Gaussian smearing of 0.2 eV. Each energy had a search for lower electronic states. rev-vdW-DF2's also tested for a magnet, and the other methods have spin only where it found one. Free molecules and solids were relaxed in rev-vdW-DF2 too, in cells and meshes of their own, and each method has one cutoff for them and the slab. Atoms count as bonded within 1.22 times the sum of their covalent radii plus 0.1 Å, and hollows of different stacking aren't told apart. Wavenumbers are with the slab held still, so by the reduced mass the stretch of a bond to one of its atoms is too low, by up to about half where that atom is much the lighter.", "search": "The learned potential PET-MAD relaxed 112 starts, which were made by docking it at random sites. It then tried 64 changes to the lowest. Another learned potential relaxed 144 more starts. DFT relaxed 5 of the proposed structures.", "known_errors": ["Against 9 binding energies of H, O and small molecules on Ru, Rh and Ir, derived from measurements, the mean absolute error was 0.33 eV (29% of the mean size) in rev-vdW-DF2, 0.49 (43%) in r²SCAN+rVV10, 0.33 (29%) in optB88-vdW and 0.29 (25%) in RPBE. In rev-vdW-DF2, all of them were too strong. RPBE's error is mostly that of NH₃ and two alkanes, which it binds too weakly or not at all. In rev-vdW-DF2, 7 differences between them of over 0.2 eV (0.61 on average) were 25% off, and 100% had the right sign. So rev-vdW-DF2 missed our pass mark (0.2 eV and 25%, with differences under 50% off and 85% right in sign). Trends between faces are barely tested. No measured case had a halogen, a precursor or a large ligand, or was on Mo or a compound.", "A random 75 early fragments were searched again, about three times as hard and from another seed. In rev-vdW-DF2 that found a state over 0.1 eV lower (3% of a mean formation energy) in 6 of them, by at most 0.8 eV. The larger ones among them had had about 50 to 65 starts on PET-MAD, where later ones have 112."], "formation_energy_eV": {"reaction": "3 HF(g) + SiH4(g) → SiF3* + 3.5 H2(g)", "rev-vdW-DF2": -4.76, "r²SCAN+rVV10": -5.18, "optB88-vdW": -4.93, "RPBE": -3.87, "range": "1.31 eV, 28% of their mean size (0.42 eV without RPBE)", "signs": "agree"}, "in_rev-vdW-DF2": {"bonded": "Si to 1 Ni; F to 1 Ni", "bonds_to_the_slab_Å": {"Si2–Ni(s)": [2.21], "F3–Ni(s)": [2.15]}, "own_bonds_Å": {"F1–Si2": 1.6, "Si2–F3": 1.68, "Si2–F4": 1.61}, "bader_charge_e": -0.14, "bader_charges_e": {"F1": -0.85, "Si2": 2.4, "F3": -0.84, "F4": -0.85}, "work_function_eV": {"clean": 4.95, "with_it": 5.73}, "d_band_centre_of_the_bonded_atoms_when_clean_eV": -1.33, "largest_move_of_a_slab_atom_Å": 0.16, "wavenumbers_cm-1": "23 59 78 143 158 204 286 304 430 644 818 871", "poses_and_their_eV_above_it_on_the_structures_mesh": [["Si to 1 Ni", -0.01], ["Si to 1 Ni; F to 1 Ni", 0.0], ["F to 1 Ni; Si to 1 Ni", 0.0]], "structure_Å": "F1 0.00 0.00 3.09; Si2 -0.49 -1.05 1.98; F3 0.79 -2.13 1.96; F4 -1.61 -1.94 2.72; Ni(s) -1.01 -0.21 0.01; Ni(s) 1.60 -2.68 0.05"}, "run_times": ["a search for a fragment's poses with the learned potential PET-MAD (76 atoms): 516 s on 16 vCPUs (AMD EPYC).", "relaxations with a learned potential, and not DFT (76 atoms): 19 s on one shared H100.", "rev-vdW-DF2 relaxation of a slab, 6 runs (72 to 76 atoms): 23 to 113 s each on 16 vCPUs (AMD EPYC, Intel Xeon).", "rev-vdW-DF2 single point on a slab, with a search for lower electronic states, 4 runs (72 to 76 atoms): 21 to 220 s each on 16 vCPUs (AMD EPYC).", "r²SCAN+rVV10 single point on a slab, with a search for lower electronic states, 2 runs (72 to 76 atoms): 89 to 174 s each on 16 vCPUs (AMD EPYC, Intel Xeon).", "optB88-vdW single point on a slab, with a search for lower electronic states, 2 runs (72 to 76 atoms): 32 to 38 s each on 16 vCPUs (AMD EPYC).", "RPBE single point on a slab, with a search for lower electronic states, 2 runs (72 to 76 atoms): 26 to 526 s each on 16 vCPUs (AMD EPYC, Intel Xeon).", "rev-vdW-DF2 force constants of an adsorbate by finite differences in the DFT code (76 atoms): 241 s on 16 vCPUs (AMD EPYC)."]}